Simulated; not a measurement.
{"formula": "Mg4SiS6", "space_group": "Cc", "property": "elastic stiffness", "method": {"name": "r²SCAN, from the stresses under strains of about 1% with the atoms relaxed, at 0 K", "program": "dft", "known_error": "In our tests of r²SCAN on semiconductors and insulators without moments, the bulk modulus was typically 6% from the measured one (167 crystals), and the shear modulus 4%, mostly too high (57)."}, "notes": ["The constants are the independent ones, in Voigt's notation, with x along a and y in the plane of a and b.", "The first three moduli are a polycrystal's, as Hill's means of Reuss's and Voigt's bounds, and they give the sound speeds and the Debye temperature. The hydrostatic bulk modulus is a single crystal's, in the limit of zero pressure. The minimum conductivity is Cahill's estimate of what vibrations alone would carry in the same solid fully disordered, at high temperature, and isn't the crystal's.", "An elastically stable crystal can still have unstable vibrations.", "The remaining notes are on the crystal's structure and ground state.", "The gap in r²SCAN is typically 20 to 30% too narrow, by our tests."], "values": {"bulk_modulus_GPa": 41.0, "shear_modulus_GPa": 21.1, "young_modulus_GPa": 54.0, "poisson_ratio": 0.28, "elastically_stable": true, "elastic_constants_GPa": {"C11": 70.5, "C12": 31.7, "C13": 23.5, "C22": 57.9, "C23": 28.3, "C33": 74.1, "C44": 22.9, "C55": 22.2, "C66": 22.5, "C15": -3.4, "C25": 0.2, "C35": 0.7, "C46": 0.8}, "density_g_per_cm3": 2.22, "hydrostatic_bulk_modulus_GPa": 40.9, "bulk_modulus_bounds_GPa": [40.9, 41.1], "shear_modulus_bounds_GPa": [20.7, 21.5], "universal_anisotropy_index": 0.19, "bulk_over_shear_modulus": 1.94, "young_moduli_along_x_y_z_GPa": [51.5, 38.8, 59.0], "linear_compressibilities_along_x_y_z_per_TPa": [7.44, 9.54, 7.49], "longitudinal_sound_speed_km_per_s": 5.58, "transverse_sound_speed_km_per_s": 3.08, "mean_sound_speed_km_per_s": 3.43, "debye_temperature_K": 367, "minimum_lattice_thermal_conductivity_W_per_m_K": 0.84}, "structure": {"cell": {"a": 12.115, "b": 6.878, "c": 12.183, "beta": 110.7}, "sites": [["Mg", "4a", 0, 0.0857, 0], ["Mg", "4a", 0.1338, 0.3139, 0.3487], ["Mg", "4a", 0.3211, 0.385, 0.6918], ["Mg", "4a", 0.3477, 0.1105, 0.0028], ["Si", "4a", 0.0698, 0.2233, 0.7528], ["S", "4a", 0.1182, 0.472, 0.6771], ["S", "4a", 0.1373, 0.032, 0.206], ["S", "4a", 0.1434, 0.2693, 0.9368], ["S", "4a", 0.3236, 0.2433, 0.5073], ["S", "4a", 0.3843, 0.2693, 0.1959], ["S", "4a", 0.4514, 0.277, 0.8871]], "relaxed_in": "r²SCAN", "starting_structure": "a calculated one from the Alexandria database"}, "ground_state": {"method": "r²SCAN", "program": "dft", "energy_above_hull_meV_per_atom": 44, "magnetic_order": "none"}, "run_times": {"this_property": ["r²SCAN relaxation in a fixed cell for the elastic constants, 3 runs (22 atoms, 50 k-points, 5 steps): 80 s to 5.0 min each on 4 vCPUs (Intel Xeon), summing to 8.7 min.", "r²SCAN relaxation in a fixed cell for the elastic constants, 4 runs (22 atoms, 50 k-points): from 3 s (1 step) to 4 s (6 steps) on one H100 GPU, summing to 16 s.", "r²SCAN relaxation in a fixed cell for the elastic constants, 2 runs (22 atoms, 50 k-points, 5 steps): 47 to 50 s each on 16 vCPUs (Intel Xeon).", "Together these used 61 vCPU-minutes and 16 s of an H100."]}}